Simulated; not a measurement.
{"formula": "Nb3Fe8Pt", "space_group": "P3m1", "property": "Bader charges", "method": {"name": "r²SCAN, with Bader's analysis of the density", "program": "our DFT code", "known_error": "In our tests on over 100 crystals, our DFT code's and VASP's mean charges of an element differed by 0.01 e in the median, and by about 0.3 e at most, in perchlorates, where our DFT code's match a calculation with all the electrons."}, "notes": ["Sites are numbered by element in the order of the structure's list, and are given only where an element's atoms differ by 0.05 e or more.", "A Bader charge is not an oxidation state: in a salt it's usually smaller, and in an alloy it also counts how the atoms share the space.", "Our own script averages the atoms' charges, and gives any maximum of the density on a bond between two like atoms of a non-metal or metalloid to those atoms.", "Electrons between the atoms, as in an electride, count as an atom's unless the density has a maximum there.", "The values leave out spin–orbit coupling.", "The remaining notes are on the crystal's structure and ground state.", "r²SCAN puts the magnetic metals Cr, Fe and Co too low in energy beside many of their compounds, so one that has been made can seem unstable, most of all where that element is among its competing phases.", "r²SCAN can give a metal moments that are too large, or that the real one lacks, and can choose the wrong order."], "caution": "The crystal's structure or ground state is in some doubt; see the notes after the results.", "structure": {"cell": {"a": 4.85, "c": 7.896}, "sites": [["Nb", "1a", 0, 0, 0], ["Nb", "1a", 0, 0, 0.3876], ["Nb", "1b", "1/3", "2/3", 0.5233], ["Fe", "1c", "2/3", "1/3", 0.4475], ["Fe", "1c", "2/3", "1/3", 0.9494], ["Fe", "3d", 0.4976, 0.5024, 0.1993], ["Fe", "3d", 0.8351, 0.1649, 0.6989], ["Pt", "1b", "1/3", "2/3", 0.8935]], "relaxed_in": "r²SCAN", "starting_structure": "a calculated one from the Alexandria database"}, "values": {"mean_charges_e": {"Nb": 1.02, "Fe": -0.23, "Pt": -1.19}, "charges_of_unlike_sites_e": {"Nb1": 1.16, "Nb2": 0.91, "Nb3": 0.99, "Fe1": -0.36, "Fe2": -0.06, "Fe3": -0.29, "Fe4": -0.19}, "mean_basin_volumes_Å3": {"Nb": 14.4, "Fe": 12.2, "Pt": 20.0}}, "ground_state": {"method": "r²SCAN", "program": "our DFT code", "energy_above_hull_meV_per_atom": 68, "magnetic_order": "ferrimagnetic"}, "notes_on_the_results": {"notes": ["The remaining notes are on the crystal's structure and ground state.", "Another structure of this formula, one from OQMD in space group R3m, lies 17 meV per atom below the crystal."]}, "run_times": {"this_property": ["Our DFT code, r²SCAN single point with Bader charges (12 atoms, 800 k-points, spin-polarised): 68 s on 16 vCPUs (AMD EPYC)."]}}